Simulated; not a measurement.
{"formula": "K3Ti2Cl9", "space_group": "Cmc2_1", "property": "band gap", "method": {"name": "HSE06, without phonons or spin–orbit coupling", "program": "dft", "known_error": "In our tests on 44 magnetic insulators of 3d metals, HSE06 missed the measured gap, mostly an edge of absorption, by 0.7 eV on average, and was usually too wide."}, "notes": ["HSE06 can hold up moments and open a false gap in a compound that is really a metal, as many with one d electron or a mixed valence are.", "Coordinates of k are in the reciprocal axes of the conventional cell.", "The remaining notes are on the crystal's structure and ground state.", "r²SCAN+U+rVV10 can choose the wrong magnetic order, or give one to a crystal that really has none.", "A U can give moments to a compound with one d electron that really has none, as it does the metal SrVO₃, and VO₂, whose ions really pair.", "With a U, an order of the d orbitals can distort a crystal far more than it really does."], "caution": "The crystal's structure or ground state is in some doubt; see the notes after the results.", "structure": {"cell": {"a": 6.86, "b": 12.024, "c": 17.6}, "sites": [["K", "4a", 0, 0.007, 0], ["K", "4a", 0, 0.3071, 0.3158], ["K", "4a", 0, 0.3547, 0.6818], ["Ti", "4a", 0, 0.3295, 0.0931], ["Ti", "4a", 0, 0.3549, 0.9075], ["Cl", "4a", 0, 0.1558, 0.1575], ["Cl", "4a", 0, 0.1977, 0.8279], ["Cl", "4a", 0, 0.498, 0.5116], ["Cl", "8b", 0.2399, 0.2592, 0.9945], ["Cl", "8b", 0.2454, 0.0999, 0.6645], ["Cl", "8b", 0.2482, 0.4459, 0.841]], "relaxed_in": "r²SCAN+U+rVV10 (U = 1.4 eV on Ti)", "starting_structure": "a guess, made by putting other elements into another crystal's structure, and relaxing or resizing it with learned potentials"}, "values": {"band_gap_eV": 2.46, "gap_type": "indirect", "valence_top_at": "zone-boundary point k = (0, 1, 0.5)", "conduction_bottom_at": "Γ", "least_direct_gap_eV": 2.51, "least_direct_gap_at": "zone-boundary point k = (0, 1, 0)", "sizes_of_the_largest_moments_within_atomic_spheres_μB": {"Ti": 0.8}}, "ground_state": {"method": "r²SCAN+U+rVV10", "program": "dft", "energy_above_hull_meV_per_atom": 10, "band_gap_eV": 1.53, "magnetic_order": "antiferromagnetic", "kind_of_order_is_decided_in_this_method": false}, "notes_on_the_results": {"notes": ["The remaining notes are on the crystal's structure and ground state.", "The crystal's relaxation began in space group P6_3/mmc with 28 atoms in the primitive cell, and didn't keep that symmetry.", "The magnetic order is undecided, since the lowest states are too close to rank with confidence."]}, "run_times": {"this_property": ["HSE06 single point with band energies (28 atoms, 12 k-points, bands at 4 k-points, spin-polarised): 93 s on 32 vCPUs (Intel Xeon)."]}}